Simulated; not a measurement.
{"formula": "BaLaAlO4", "space_group": "P2_12_12_1", "property": "electronic permittivity and Born charges", "method": {"name": "HSE06 perturbation theory, with the ions held, on the structure from r²SCAN", "program": "dft", "known_error": "In our tests of HSE06 on 19 crystals without moments, the electronic permittivity was typically 2% from the measured one, and at worst 35% too low."}, "notes": ["The indices and the reflectance, at normal incidence, hold well below the gap and above the vibrations, and the polarisability is by Clausius and Mossotti's relation. A single permittivity is a mean over directions, and the single index and the reflectance follow from the mean electronic permittivity. The principal indices are listed lowest first, and the birefringence is their spread.", "Tensors have x along a and y in the plane of a and b, and a Born tensor is that of the atom at its site's listed position, with a row for each direction of the field. An element's sites are numbered in the structure's order.", "The structure's stability wasn't tested in HSE06.", "The remaining notes are on the crystal's structure and ground state.", "The gap in r²SCAN is typically 20 to 30% too narrow, by our tests."], "structure": {"cell": {"a": 5.831, "b": 7.279, "c": 9.86}, "sites": [["Ba", "4a", 0.0126, 0.0859, 0.419], ["La", "4a", 0.0157, 0.2472, 0.8028], ["Al", "4a", 0.0174, 0.5271, 0.4161], ["O", "4a", 0.0053, 0.4154, 0.5753], ["O", "4a", 0.1177, 0.7496, 0.4492], ["O", "4a", 0.2414, 0.4359, 0.3159], ["O", "4a", 0.2409, 0.9874, 0.1726]], "relaxed_in": "r²SCAN", "starting_structure": "a calculated one from the Materials Project"}, "values": {"electronic_permittivity": 3.64, "refractive_index": 1.91, "principal_refractive_indices": [1.885, 1.91, 1.93], "birefringence": 0.044, "reflectance_below_the_gap": 0.098, "electronic_polarisability_Å3_per_formula_unit": 11.7, "electronic_permittivity_tensor": [[3.55, 0, 0], [0, 3.72, 0], [0, 0, 3.65]], "born_charges_e": [{"site": "Ba", "mean": 2.72, "tensor": [[2.69, -0.1, -0.02], [-0.09, 2.87, 0.07], [-0.02, 0.05, 2.61]]}, {"site": "La", "mean": 4.04, "tensor": [[3.7, 0.02, 0.12], [0.03, 4.28, 0.11], [0.3, 0.08, 4.14]]}, {"site": "Al", "mean": 2.59, "tensor": [[2.76, 0.08, -0.01], [0.06, 2.4, 0.1], [-0.02, 0.1, 2.62]]}, {"site": "O1", "mean": -2.33, "tensor": [[-1.99, 0, 0.07], [0.02, -2.37, 0.2], [0.02, 0.2, -2.64]]}, {"site": "O2", "mean": -2.33, "tensor": [[-2.13, -0.04, 0.48], [-0.06, -2.56, -0.03], [0.47, -0.05, -2.31]]}, {"site": "O3", "mean": -2.36, "tensor": [[-2.48, 0.3, 0.4], [0.28, -2.39, -0.28], [0.46, -0.28, -2.21]]}, {"site": "O4", "mean": -2.33, "tensor": [[-2.55, 0.03, -0.31], [-0.06, -2.23, 0.1], [-0.26, 0.11, -2.21]]}]}, "ground_state": {"method": "r²SCAN", "program": "dft", "energy_above_hull_meV_per_atom": 0, "magnetic_order": "none"}, "run_times": {"this_property": ["HSE06 single point (28 atoms, 8 k-points): 25 s on 16 vCPUs (AMD EPYC).", "HSE06 DFPT permittivity and Born charges with their ground state (28 atoms, 8 k-points): 7.8 min on 16 vCPUs (AMD EPYC).", "Together these used 2.2 vCPU-hours."]}}